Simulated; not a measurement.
{"formula": "CoZn13", "space_group": "C2/m", "property": "surface energy and work function", "of": {"face": "(0 0 1)", "terminations": ["half a plane of Zn, with Zn at 0.32 Å and Zn at 0.65 Å beneath it as cut", "half a plane of Zn, with 2 Zn at 0.66 Å beneath it as cut"]}, "method": {"name": "r²SCAN on a slab", "program": "dft", "known_error": "In our r²SCAN tests, work functions were 0.2 eV too low on average and up to 0.7 (37 faces of 16 crystals), and five elements' mean surface energies within 21% of measurement; compounds' are untested."}, "notes": ["The slab has no spin, so any moment that Co would take up at the face is left out.", "The surface stress is rough: in our test on one face of a metal, it went from 0.8 to 1.9 N/m with the mesh and the thickness.", "The cut leaves half of one plane on each side, and a face that ends in a whole plane can have very different values.", "The cut breaks 60.8 Zn–Zn (2.51 to 3.10 Å) and 2.5 Co–Zn (2.49 Å) bonds per nm², for the two new faces together.", "The slab's two sides differ, so its energy and stress are their means, and any pair of numbers is in the order of the terminations.", "The slab is bare and stoichiometric. A learned potential (PET-OMat) chose its cut and starting positions, from which r²SCAN relaxed it, with its middle held. A reconstruction may have been missed, and no other thickness was tried."], "caution": "Some of these results are doubtful; see the notes after them.", "structure": {"cell": {"a": 10.587, "b": 7.459, "c": 4.985, "beta": 100.81}, "sites": [["Co", "2a", 0, 0, 0], ["Zn", "2c", 0, 0, 0.5], ["Zn", "4i", 0.2219, 0, 0.8695], ["Zn", "4i", 0.3867, 0, 0.5662], ["Zn", "8j", 0.0765, 0.2928, 0.8162], ["Zn", "8j", 0.1766, 0.1798, 0.2995]], "relaxed_in": "r²SCAN", "starting_structure": "a measured one from the Crystallography Open Database", "slab": {"atoms": 84, "thickness_A": 14.7, "surface_cell": {"a": 6.48, "b": 12.38, "gamma": 99.8}}}, "values": {"mean_surface_energy_J_per_m2": 1.1, "work_function_eV": [4.04, 4.31], "mean_tensile_surface_stress_averaged_over_directions_N_per_m": 1.2, "outer_atoms_move_out_from_slab_middle_A": [{"Zn": -0.54}, {"Zn": -0.44}]}, "ground_state": {"method": "r²SCAN", "program": "dft", "energy_above_hull_meV_per_atom": 0, "magnetic_order": "none"}, "notes_on_the_results": {"notes": ["Relaxing forms new Zn–Zn bonds of 2.45 Å in place of severed ones.", "It moves Zn atoms by up to 2.2 Å, so the values are of a face that has rearranged, and may no longer end as it was cut.", "Another cut of this face gives 1.18 J/m², as the mean of its two sides.", "Another cut of this face gives 1.16 J/m²."]}, "run_times": {"this_property": ["The learned potential PET-OMat, first guess at the structure, which DFT may not use (14 atoms): 9 s on 4 vCPUs (Intel Xeon).", "The learned potential PET-OMat, screening and relaxations of candidate slabs, 4 runs (at most 112 atoms): from 77 s (1 face) to 12 min (15 faces) on 16 vCPUs (AMD EPYC), summing to 18 min.", "r²SCAN relaxation in a fixed cell, 5 runs (cell with vacuum, 5 steps): from 40 s (42 atoms, 40 k-points) to 6.3 min (84 atoms, 18 k-points) on 16 vCPUs, summing to 13 min.", "r²SCAN single point, 10 runs: from 44 s (42 atoms, 81 k-points, cell with vacuum) to 7.2 min (84 atoms, 45 k-points, cell with vacuum) on 16 vCPUs, summing to 23 min.", "Together these used 14 vCPU-hours.", "These runs were for 5 cuts of its faces together."]}}